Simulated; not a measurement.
{"property": "formation energy and charge levels of a defect in a 2D semiconductor or insulator", "host": "monolayer GaTe (GaSe type)", "formula": "GaTe", "defect": "Ga on a site of Te", "symbol": "Ga_Te", "series": ["Atoms on a site of Te, in monolayer GaTe, with what is put in changing", "Monolayers with Ga on the site of an anion, with the host changing"], "method": "Plane-wave PAW DFT in our DFT code, on a free-standing monolayer that repeats only in its plane, with no symmetry and no vibrations. r²SCAN+rVV10 made 66 rough relaxations in a cell of 36 sites at one k-point, from different sites, remade bonds, random moves and net spins, and from the lowest neutral shapes among 120 relaxations in the learned potential PET-MAD and in another. r²SCAN+rVV10 relaxed the lowest few at each charge in the main cell of 144 sites at Γ, and HSE06, which has no dispersion here, relaxed the lowest few of those, and each charge's shape at the next. r²SCAN+rVV10 also tried HSE06's lowest. rev-vdW-DF2 relaxed only r²SCAN+rVV10's lowest, or failing that HSE06's. Each of these three functionals has its own lattice, which is held. Forces were brought under 0.025 eV/Å. The charges from −2 to +2 were tried. The screened hybrid is a single point on HSE06's structure. It is r²SCAN with a share of exact exchange that follows the sheet's calculated screening, from 11% at short range to 100% at long range. Spin–orbit coupling is only in the values that name it, which are single points with any moment along the normal. Each listed charge's lowest state in the main cell was tested by our DFT code's search for lower electronic states. A charged cell is corrected to a lone defect by our own form of the dielectric-slab correction (after Komsa and others, Phys. Rev. X 4, 031044), with r²SCAN+rVV10's static polarisabilities and the far atoms' potentials.", "lab_check_and_known_error": "This kind missed its lab check for levels, sites and ionisation energies, and passed it for the type of doping. The levels were measured by tunnelling in Mo and W dichalcogenides on substrates, while these sheets are free, and are themselves uncertain by 0.1 to 0.35 eV. With spin–orbit shifts added, HSE06's one-electron levels missed 21 measured depths by 0.30 eV on average (14% of the gap, against a mark of 10%), mostly by being shallower, and ordered 87% of clearly different pairs rightly. Its charge transition levels missed 12 by 0.29 eV (15%), the screened hybrid's by 0.27 (14%), and both ordered only 55% rightly. HSE06 had the measured type of doping in 24 of 26 cases, and the site, shape or spin in 10 of 14, some of them measured on thicker crystals, and two hosts' ionisation energies missed by 3% on average. Before doubtful measurements were set aside those were 25 of 29, 10 of 15 and, for three hosts, 6%. No formation energy was checked against a measurement. In r²SCAN+rVV10, and mostly in Mo and W dichalcogenides, a cell about twice as large moved formation energies and levels by 0.02 eV on average (under 1% of the mean energy or gap), though a shallow carrier's can move by 0.2. In that functional VASP repeated 49 formation energies to 0.02 eV on average (0.7% of their mean size), and 99 levels to under 0.01 eV (0.3% of the gap). In 59 cases from across this kind, a search with three times the starts found an HSE06 state that was over 0.1 eV lower (4% of a typical gap) at 10 of 195 charges, by up to 0.85 eV, though at none in a Mo or W dichalcogenide.", "definitions": "A defect counts as named while its guests stay near their sites and no other atom leaves its own by most of a bond. Other defects of the same atoms, such as swaps, weren't searched in full. Charge transition levels are thermodynamic, between the lowest shapes and spins found at each charge, and include the weakly screened energy of charging a sheet in vacuum. Of the band gaps, only the screened hybrid's and G₀W₀'s have that energy too, so a level just beyond another method's edge (a negative depth) can be inside a free sheet's gap. The screened hybrid's depths can be a few tenths of an eV too large, as its gap is mostly wider than G₀W₀'s and lacks spin–orbit coupling. A substrate or a dielectric would narrow the gap, and make donors and acceptors shallower. A carrier spreads over the cell if its mean weight on the outer half of the atoms is over 60% of that on all. A charge that is only such a carrier isn't counted, and a method that doesn't hold a charge has no value for its levels. A defect that is positive at mid-gap acts as a donor, and one that is negative as an acceptor, while a neutral one may still be a deep trap. There two charges are given where a level lies within 0.1 eV, and a neutral defect's spread carrier counts as given up. The screening length is 2π times the in-plane polarisability. One-electron levels are Kohn–Sham eigenvalues above that method's valence band, aligned by the far atoms with no charge correction. They're among the ten bands on either side of the last filled one, less those that spread over the cell. Without spin or spin–orbit coupling each holds two electrons. HSE06's solid reservoirs have r²SCAN+rVV10's cells, which are scaled to its own minimum unless they hold layers, chains or molecules. In a limit that is rich in one of the host's elements, the monolayer sets the other's, and no further compound is considered. A method in which the monolayer is unstable against its elements has no such limits. Heights count from the bent sheet, and nearest atoms are in Å from the defect's middle, with z along the normal. Moments are Hirshfeld's. A small v is a vacancy.", "notes": ["Ga_Te(+1) has another spin within 0.05 eV in HSE06, so its spin is undecided.", "In r²SCAN+rVV10 the level to the charge -2 lies well inside the conduction band, and isn't listed."], "host_values": {"lattice_constants_Å": {"HSE06": [4.091], "r²SCAN+rVV10": [4.064], "rev-vdW-DF2": [4.107]}, "bonds_in_HSE06_Å": {"Ga–Ga": [2.45], "Ga–Te": [2.67]}, "band_gap_eV": {"HSE06": 2.17, "screened hybrid": 2.83, "r²SCAN+rVV10": 1.85, "rev-vdW-DF2": 1.45, "r²SCAN+rVV10 with spin–orbit coupling": 1.71, "G₀W₀ from r²SCAN, on HSE06's structure": 2.87}, "valence_band_from_the_vacuum_eV": {"HSE06": -5.73, "screened hybrid": -6.09, "r²SCAN+rVV10": -5.54, "rev-vdW-DF2": -5.5, "r²SCAN+rVV10 with spin–orbit coupling": -5.41}, "static_screening_length_in_r²SCAN+rVV10_Å": 44.5, "carriers_trapped_by_the_perfect_sheet": {"about": "In the same cells and methods, the sheet with no defect was searched for a pair of holes or of electrons that traps itself, from joined atoms and broken bonds, and in HSE06 for a single carrier, from a few distortions. A positive depth means that they are lower trapped than in the band, and a negative one that the state is metastable. No barrier to trapping was calculated, and none of this was checked against a measurement.", "states": [{"carriers": "a hole", "structure_in_HSE06": "No bond is made or broken. The largest moment is 0.07 μB, on Te.", "transition": "(+1/0)", "above_the_valence_band_eV": {"HSE06": -0.29, "screened hybrid": 0.07}}]}, "formation_energy_eV_per_formula_unit": {"HSE06": -0.93, "r²SCAN+rVV10": -0.72, "rev-vdW-DF2": -0.58}}, "formation_energy_when_neutral_eV": {"from solid Ga (Cmce) and solid Te (P3_121)": {"HSE06": 2.47, "r²SCAN+rVV10": 2.4, "rev-vdW-DF2": 2.09}, "Ga-rich": {"HSE06": 1.54, "r²SCAN+rVV10": 1.69, "rev-vdW-DF2": 1.51}, "Te-rich": {"HSE06": 3.4, "r²SCAN+rVV10": 3.12, "rev-vdW-DF2": 2.66}}, "charge_with_the_Fermi_level_at_mid_gap": {"HSE06": "0 or -1", "screened hybrid": "0 or -1", "r²SCAN+rVV10": "0 or -1", "rev-vdW-DF2": "0 or -1"}, "charges_stable_within_the_gap": {"HSE06": [1, 0, -1], "screened hybrid": [1, 0, -1]}, "charge_transition_levels": [{"transition": "(+2/+1)", "from_the_vacuum_eV": {"HSE06": -6.21, "screened hybrid": -6.35, "r²SCAN+rVV10": -6.25, "rev-vdW-DF2": -6.14, "r²SCAN+rVV10 with spin–orbit coupling": -6.21}, "above_the_valence_band_eV": {"HSE06": -0.49, "screened hybrid": -0.26, "r²SCAN+rVV10": -0.71, "rev-vdW-DF2": -0.64, "r²SCAN+rVV10 with spin–orbit coupling": -0.8}, "below_the_conduction_band_eV": {"HSE06": 2.66, "screened hybrid": 3.09, "r²SCAN+rVV10": 2.56, "rev-vdW-DF2": 2.1, "r²SCAN+rVV10 with spin–orbit coupling": 2.51}, "notes_on_the_results": {"caution": ["In HSE06 and the screened hybrid the perfect sheet's own level for trapped holes is deeper than this one or within 0.2 eV of it, so in this step the defect holds them little better, if at all."]}}, {"transition": "(+1/0)", "from_the_vacuum_eV": {"HSE06": -5.46, "screened hybrid": -5.52, "r²SCAN+rVV10": -5.42, "rev-vdW-DF2": -5.45, "r²SCAN+rVV10 with spin–orbit coupling": -5.41}, "above_the_valence_band_eV": {"HSE06": 0.27, "screened hybrid": 0.57, "r²SCAN+rVV10": 0.11, "rev-vdW-DF2": 0.05, "r²SCAN+rVV10 with spin–orbit coupling": 0.0}, "below_the_conduction_band_eV": {"HSE06": 1.91, "screened hybrid": 2.27, "r²SCAN+rVV10": 1.73, "rev-vdW-DF2": 1.4, "r²SCAN+rVV10 with spin–orbit coupling": 1.71}}, {"transition": "(0/-1)", "from_the_vacuum_eV": {"HSE06": -4.69, "screened hybrid": -4.74, "r²SCAN+rVV10": -4.64, "rev-vdW-DF2": -4.71, "r²SCAN+rVV10 with spin–orbit coupling": -4.62}, "above_the_valence_band_eV": {"HSE06": 1.04, "screened hybrid": 1.35, "r²SCAN+rVV10": 0.89, "rev-vdW-DF2": 0.78, "r²SCAN+rVV10 with spin–orbit coupling": 0.79}, "below_the_conduction_band_eV": {"HSE06": 1.14, "screened hybrid": 1.48, "r²SCAN+rVV10": 0.95, "rev-vdW-DF2": 0.67, "r²SCAN+rVV10 with spin–orbit coupling": 0.93}}], "agreement_of_the_methods": "HSE06, r²SCAN+rVV10 and rev-vdW-DF2 agree on the sign of the formation energy from the elements, and span 0.38 eV, or 15% of the largest. HSE06, screened hybrid, r²SCAN+rVV10 and rev-vdW-DF2 agree on its charge at mid-gap, though a level lies close to there. From the vacuum, the 4 functionals' (+2/+1) levels span 0.21 eV, or 10% of HSE06's gap. From the vacuum, the 4 functionals' (+1/0) levels span 0.10 eV, or 5% of HSE06's gap. From the vacuum, the 4 functionals' (0/-1) levels span 0.10 eV, or 5% of HSE06's gap.", "states": [{"charge": 2, "method": "HSE06", "net_spin_μB": 1, "structure": "One Ga lies 1.82 Å inwards and 0.07 Å sideways from a site of Te, with 3 Ga at 2.63 (×2) and 2.78 Å and 1 Te at 2.84 Å.", "largest_moments_μB": ["Ga 0.20", "Ga 0.16", "Ga 0.16", "Ga 0.07", "Ga 0.07", "Te 0.06", "Te 0.06"], "Bader_charges_e": ["Ga +0.23"], "one_electron_levels_in_the_gap_eV": {"HSE06": ["0.06: up, filled, 59% on Ga, 41% on Te", "0.76: up, empty, 68% on Ga, 32% on Te", "1.97: up, empty, 62% on Ga, 38% on Te", "0.76: down, empty, 68% on Ga, 32% on Te", "0.85: down, empty, 69% on Ga, 31% on Te", "2.01: down, empty, 55% on Ga, 45% on Te"], "r²SCAN+rVV10 with spin–orbit coupling": ["0.35 (×2): empty", "0.44: empty", "1.59 (×2): empty", "1.70: empty"]}, "charge_correction_eV": 2.62, "nearest_atoms": ["Ga 0.03 -0.02 0.61", "Ga -0.10 -2.61 1.08", "Ga 2.20 1.39 1.08", "Ga -2.33 1.35 1.19", "Te 0.07 -0.04 -2.23", "Ga -2.10 1.21 -1.34", "Ga 2.31 1.36 -1.39", "Ga -0.03 -2.69 -1.40", "Te 4.01 0.02 2.41", "Te 1.99 -3.48 2.41", "Te -4.11 -0.02 2.48", "Te -2.04 3.57 2.48", "Te 2.03 3.58 2.48", "Te -2.09 -3.55 2.48"]}, {"charge": 1, "method": "HSE06", "net_spin_μB": 2, "structure": "One Ga lies 1.06 Å inwards from a site of Te, with 3 Ga at 2.57 Å.", "largest_moments_μB": ["Ga 0.46", "Ga 0.21", "Ga 0.21", "Ga 0.21", "Ga 0.07", "Ga 0.06", "Ga 0.06"], "Bader_charges_e": ["Ga +0.16"], "one_electron_levels_in_the_gap_eV": {"HSE06": ["0.04 (×2): up, filled, 55% on Ga, 45% on Te", "2.11: up, empty, 70% on Ga, 30% on Te", "0.86 (×2): down, empty, 70% on Ga, 30% on Te"], "r²SCAN+rVV10 with spin–orbit coupling": ["0.06: filled", "0.40: empty", "0.49: empty", "1.65: empty"]}, "charge_correction_eV": 0.66, "nearest_atoms": ["Ga 0.00 0.00 1.38", "Ga 0.00 -2.56 1.16", "Ga 2.22 1.28 1.15", "Ga -2.22 1.28 1.16", "Ga 0.00 -2.44 -1.32", "Ga -2.11 1.22 -1.32", "Ga 2.11 1.22 -1.32", "Te 0.00 0.00 -2.44", "Te -2.05 3.55 2.47", "Te 2.05 -3.55 2.47", "Te 4.10 0.00 2.47", "Te 2.04 3.55 2.47", "Te -4.10 0.00 2.47", "Te -2.05 -3.55 2.47"], "next_states_found": [{"higher_by_eV": {"HSE06": 0.04}, "net_spin_μB": 0, "structure": "One Ga lies 1.62 Å inwards and 0.12 Å sideways from a site of Te, with 3 Ga at 2.50 (×2) and 2.77 Å and 1 Te at 2.87 Å."}, {"higher_by_eV": {"HSE06": 0.1}, "net_spin_μB": 0, "structure": "One Ga lies 1.12 Å inwards and 0.09 Å sideways from a site of Te, with 3 Ga at 2.49 and 2.59 (×2) Å. Its moments are opposed (a broken-symmetry state), so this isn't a true gap between multiplets."}]}, {"charge": 0, "method": "HSE06", "net_spin_μB": 1, "structure": "One Ga lies 0.81 Å inwards and 0.08 Å sideways from a site of Te, with 3 Ga at 2.45 (×2) and 2.58 Å.", "largest_moments_μB": ["Ga 0.24", "Ga 0.22", "Ga 0.07"], "Bader_charges_e": ["Ga +0.11"], "one_electron_levels_in_the_gap_eV": {"HSE06": ["0.23 (×2): up, filled, 60% on Ga, 40% on Te", "0.33: down, filled, 64% on Ga, 36% on Te", "1.02: down, empty, 70% on Ga, 30% on Te"], "r²SCAN+rVV10 with spin–orbit coupling": ["0.13: filled", "0.23 (×2): filled", "0.60: empty"]}, "nearest_atoms": ["Ga 0.00 0.00 1.69", "Ga 2.00 1.34 1.27", "Ga -0.16 -2.40 1.26", "Ga -2.20 1.27 1.26", "Ga -2.07 1.20 -1.23", "Ga 2.07 1.28 -1.20", "Ga -0.07 -2.44 -1.20", "Te -0.01 0.00 -2.39", "Te 4.02 0.06 2.48", "Te 1.96 -3.51 2.48", "Te -4.17 0.02 2.51", "Te -2.10 3.60 2.51"]}, {"charge": -1, "method": "HSE06", "net_spin_μB": 0, "structure": "One Ga lies 0.67 Å inwards from a site of Te, with 3 Ga at 2.42 Å.", "Bader_charges_e": ["Ga +0.11"], "one_electron_levels_in_the_gap_eV": {"HSE06": ["0.01: filled, 62% on Te, 38% on Ga", "0.50 (×2): filled, 65% on Ga, 35% on Te"], "r²SCAN+rVV10 with spin–orbit coupling": ["0.01 (×2): filled", "0.36 (×2): filled", "0.45 (×2): filled"]}, "charge_correction_eV": 0.64, "nearest_atoms": ["Ga 0.00 0.00 1.89", "Ga 0.00 -2.37 1.40", "Ga -2.05 1.18 1.40", "Ga 2.05 1.18 1.39", "Ga 0.00 -2.42 -1.08", "Ga -2.10 1.21 -1.08", "Ga 2.10 1.21 -1.09"]}], "lowest_neutral_shapes_of_the_search": [{"method": "r²SCAN+rVV10, roughly, in the small cell", "above_the_lowest_eV": 0.0, "net_spin_μB": 1, "structure": "One Ga lies 0.76 Å inwards and 0.07 Å sideways from a site of Te, with 3 Ga at 2.39 and 2.49 (×2) Å."}, {"method": "r²SCAN+rVV10, roughly, in the small cell", "above_the_lowest_eV": 1.47, "net_spin_μB": 1, "structure": "One Ga lies 1.09 Å sideways from a site of Ga, with 3 Ga at 2.48, 2.76 and 2.89 Å and 2 Te at 3.01 and 3.04 Å. One Ga lies 1.20 Å beyond the sheet's outer plane of atoms, with 1 Ga at 2.89 Å and 2 Te at 2.94 and 3.11 Å. A site of Te is empty, and around it Ga–Ga is 3.77 Å, against 4.06 Å in the perfect sheet. Those two sites are 2.66 Å apart."}], "run_times": ["r²SCAN+rVV10 single point in our DFT code (36 atoms): 15 s on 4 vCPUs (AMD EPYC).", "r²SCAN+rVV10 rough relaxations of the search, up to eight in turn, in our DFT code, 16 runs (36 atoms): 88 to 1,319 s each on 4 vCPUs (AMD EPYC, Intel Xeon).", "relaxations with a learned potential, and not DFT (36 atoms): 4 s on one shared H100.", "relaxations with the learned potential PET-MAD, and not DFT (36 atoms): 74 s on 16 vCPUs (AMD EPYC).", "r²SCAN+rVV10 single point in our DFT code, 6 runs (144 atoms): 76 to 337 s each on 16 vCPUs (AMD EPYC, Intel Xeon).", "r²SCAN+rVV10 relaxation in our DFT code, 6 runs (144 atoms): 119 to 548 s each on 16 vCPUs (AMD EPYC, Intel Xeon).", "r²SCAN+rVV10 relaxation in our DFT code, in which at least one calculation stopped for want of memory (144 atoms): 185 s on 16 vCPUs (AMD EPYC).", "r²SCAN+rVV10 relaxation in our DFT code (144 atoms): 15 s on one H200.", "HSE06 single point in our DFT code (144 atoms): 19 s on one H200.", "HSE06 relaxation in our DFT code, 11 runs (144 atoms): 12 to 53 s each on one H200.", "HSE06 search for a lower electronic state in our DFT code, 4 runs (144 atoms): 42 to 53 s each on one H200.", "r²SCAN+rVV10 search for a lower electronic state in our DFT code, 4 runs (144 atoms): 198 to 633 s each on 16 vCPUs (AMD EPYC, Intel Xeon).", "screened hybrid single point in our DFT code (144 atoms): 62 s on one H200.", "screened hybrid single point with a search for a lower electronic state in our DFT code, 4 runs (144 atoms): 72 to 167 s each on one H200.", "rev-vdW-DF2 single point in our DFT code (144 atoms): 58 s on 16 vCPUs (AMD EPYC).", "rev-vdW-DF2 relaxation with a search for a lower electronic state in our DFT code, 4 runs (144 atoms): 177 to 892 s each on 16 vCPUs (AMD EPYC, Intel Xeon).", "r²SCAN+rVV10 spin–orbit single point in our DFT code (144 atoms): 23 s on one H200.", "r²SCAN+rVV10 spin–orbit single point with a search for a lower electronic state in our DFT code, 4 runs (144 atoms): 16 to 61 s each on one H200.", "HSE06 search for a lower electronic state in our DFT code, in which at least one calculation stopped for want of memory (144 atoms): 2,659 s on 16 vCPUs (AMD EPYC 9755).", "HSE06 search for a lower electronic state in our DFT code (144 atoms): 1,093 s on 60 vCPUs (AMD EPYC).", "r²SCAN+rVV10 search for a lower electronic state in our DFT code, in which at least one calculation stopped for want of memory (144 atoms): 287 s on 16 vCPUs (AMD EPYC).", "r²SCAN+rVV10 search for a lower electronic state in our DFT code (144 atoms): 44 s on one H100."]}